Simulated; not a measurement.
{"formula": "RbMnP2O7", "space_group": "P2_1/c", "property": "surface energy and band edges", "of": {"face": "(1 1 0)", "termination": "O, with half a plane of Rb2O2 at 0.28 Å and Rb at 1.09 Å beneath it as cut"}, "method": {"name": "r²SCAN+U (U = 1.7 eV on Mn) on a slab", "program": "dft", "known_error": "Magnets with a gap are untested, and on ten faces of other crystals ionisation energies were on average 0.8 eV too low in r²SCAN and 0.4 eV off in HSE06, and up to 1.7 and 1.1 too low. No slab in those tests had a U."}, "notes": ["The slab was started in the crystal's magnetic order, and no other was tried at the face.", "The band edges are the crystal's own, and leave out the face's states in the gap.", "The moments are sizes, for each element's outermost atoms, however deep those lie. Each is within a sphere whose radius is about 0.4 of its atom's shortest bond, so a change in that bond at the face changes the value by that alone.", "The cut isn't flat, but goes round some atoms.", "The cut breaks 13.3 Rb–O (2.86 to 3.29 Å) and 3.8 Mn–O (1.95 to 1.96 Å) bonds per nm², for the two new faces together.", "The slab is bare and stoichiometric. A learned potential (PET-OMat) chose its cut and starting positions, from which r²SCAN+U relaxed it, with its middle held. A reconstruction may have been missed.", "The remaining notes are on the crystal's structure and ground state.", "In our tests on oxides, the gap in r²SCAN with a U missed measured ones by 0.5 eV on average, and was about as often too wide as too narrow.", "r²SCAN+U can choose the wrong magnetic order, or give one to a crystal that really has none."], "caution": "Some of these results are doubtful; see the notes after them.", "structure": {"cell": {"a": 7.395, "b": 9.727, "c": 8.714, "beta": 105.44}, "sites": [["Rb", "4e", 0.1815, 0.1874, 0.0436], ["Mn", "4e", 0.2363, 0.6008, 0.2567], ["P", "4e", 0.131, 0.5952, 0.8312], ["P", "4e", 0.4341, 0.6311, 0.69], ["O", "4e", 0.0121, 0.5029, 0.2732], ["O", "4e", 0.0868, 0.7381, 0.7544], ["O", "4e", 0.1441, 0.5922, 0.0038], ["O", "4e", 0.3259, 0.6038, 0.5218], ["O", "4e", 0.3298, 0.5497, 0.805], ["O", "4e", 0.3653, 0.0758, 0.7625], ["O", "4e", 0.4447, 0.7173, 0.2439]], "relaxed_in": "r²SCAN+U (U = 1.7 eV on Mn)", "starting_structure": "a calculated one from the Materials Project", "slab": {"atoms": 132, "thickness_A": 17.2, "surface_cell": {"a": 8.71, "b": 12.22, "gamma": 80.7}}}, "values": {"surface_energy_J_per_m2": 0.49, "ionisation_energy_eV": 6.13, "electron_affinity_eV": 4.61, "gap_at_face_eV": 0.93, "empty_surface_states_below_conduction_bottom_eV": 0.58, "tensile_surface_stress_averaged_over_directions_N_per_m": 1.7, "outer_atoms_move_out_from_slab_middle_A": {"O": -0.06}, "moment_within_spheres_of_topmost_atoms_μB": {"Mn": 3.31}, "their_moment_within_spheres_in_the_crystal_μB": {"Mn": 3.38}}, "ground_state": {"method": "r²SCAN+U", "program": "dft", "energy_above_hull_meV_per_atom": 0, "magnetic_order": "antiferromagnetic"}, "notes_on_the_results": {"notes": ["The surface energy isn't converged with thickness, or else the two slabs' spins or orbitals are in different states: a thinner slab gives 0.54 J/m².", "A calculation of the band edges in HSE06 failed.", "In the slab's middle, the orbitals that have a U started from the crystal's own filling. Near its faces they went on from a thinner slab's, which had started from that too. The free atoms were slightly shaken. Some or all of the outer Mn ions ended in another filling than the crystal's. The outer ions' other fillings weren't searched, and one may lie lower."]}, "run_times": {"this_property": ["The learned potential PET-OMat, first guess at the structure, which DFT may not use (44 atoms): 17 s on 4 vCPUs (AMD EPYC).", "The learned potential PET-OMat, screening and relaxations of candidate slabs, 4 runs: from 4.2 min (at most 96 atoms, 1 face) to 17 min (at most 200 atoms, 7 faces) on 16 vCPUs, summing to 42 min.", "r²SCAN+U relaxation in a fixed cell, 11 runs (spin-polarised): from 72 s (44 atoms, 30 k-points, 7 steps) to 7.2 min (132 atoms, 9 k-points, cell with vacuum, 8 steps) on 16 vCPUs, summing to 40 min.", "r²SCAN+U single point, 14 runs (spin-polarised): from 29 s (44 atoms, 3×3×3 k-mesh) to 7.8 min (132 atoms, 12 k-points, cell with vacuum) on 16 vCPUs, summing to 30 min.", "r²SCAN+U single point with band energies, 4 runs (spin-polarised): from 24 s (44 atoms, 20 k-points, bands at 1 k-point) to 8.8 min (132 atoms, 12 k-points, bands at 17 k-points, cell with vacuum) on 16 vCPUs (AMD EPYC), summing to 22 min.", "HSE06 single point with band energies (44 atoms, 20 k-points, bands at 2 k-points, spin-polarised): 3.4 min on 32 vCPUs (Intel Xeon).", "HSE06 single point, 2 runs (88 atoms, 4 k-points, spin-polarised, cell with vacuum): 2.8 to 3.0 h each on 32 vCPUs (Intel Xeon).", "HSE06 single point, unfinished (88 atoms, 4 k-points, spin-polarised, cell with vacuum): 5.0 h on 32 vCPUs (Intel Xeon).", "Together these used 381 vCPU-hours.", "These runs were for 3 cuts of its faces together."]}}